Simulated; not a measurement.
{"formula": "Rh2MnGe", "space_group": "Fm-3m", "property": "surface energy and work function", "of": {"face": "(1 0 0)", "termination": "half a plane of MnGe, with 2 Rh at 1.51 Å beneath it as cut"}, "method": {"name": "r²SCAN on a slab", "program": "dft", "known_error": "In our r²SCAN tests on four faces of Fe and Ni, work functions were 0.25 to 1.0 eV too low, and Fe's mean surface energy matched measurement; other magnets' are untested."}, "notes": ["The slab was started in the crystal's magnetic order, and no other was tried at the face.", "The surface stress is rough: in our test on one face of a metal, it went from 0.8 to 1.9 N/m with the mesh and the thickness.", "The moments are sizes, for each element's outermost atoms, however deep those lie. Each is within a sphere whose radius is about 0.4 of its atom's shortest bond, so a change in that bond at the face changes the value by that alone.", "The cut leaves half of one plane on each side, and a face that ends in a whole plane can have very different values.", "The cut breaks 22.0 Mn–Ge (3.02 Å), 22.0 Rh–Ge (2.61 Å), 22.0 Rh–Mn (2.61 Å) and 11.0 Rh–Rh (3.02 Å) bonds per nm², for the two new faces together.", "The slab is bare and stoichiometric. A learned potential (PET-OMat) chose its cut and starting positions, from which r²SCAN relaxed it. A reconstruction may have been missed, and no other thickness was tried.", "The remaining notes are on the crystal's structure and ground state.", "r²SCAN can give a metal moments that are too large, or that the real one lacks, and can choose the wrong order."], "structure": {"cell": {"a": 6.036}, "sites": [["Rh", "8c", 0.25, 0.25, 0.25], ["Mn", "4a", 0, 0, 0], ["Ge", "4b", 0.5, 0.5, 0.5]], "relaxed_in": "r²SCAN", "starting_structure": "a calculated one from the Materials Project", "slab": {"atoms": 32, "thickness_A": 12.1, "surface_cell": {"a": 6.04, "b": 6.04, "gamma": 90.0}}}, "values": {"surface_energy_J_per_m2": 1.92, "work_function_eV": 3.98, "tensile_surface_stress_averaged_over_directions_N_per_m": 2.8, "outer_atoms_move_out_from_slab_middle_A": {"Mn": -0.03, "Ge": -0.27}, "moment_within_spheres_of_topmost_atoms_μB": {"Mn": 4.23, "Rh": 0.28}, "their_moment_within_spheres_in_the_crystal_μB": {"Mn": 3.87, "Rh": 0.55}}, "ground_state": {"method": "r²SCAN", "program": "dft", "energy_above_hull_meV_per_atom": 0, "magnetic_order": "ferromagnetic"}, "notes_on_the_results": {"notes": ["Another cut of this face gives 2.08 J/m², as the mean of its two sides."]}, "run_times": {"this_property": ["The learned potential PET-OMat, first guess at the structure, which DFT may not use (4 atoms): 9 s on 4 vCPUs (Intel Xeon).", "The learned potential PET-OMat, screening and relaxations of candidate slabs, 3 runs (at most 96 atoms): from 22 s (1 face) to 56 s (8 faces) on 16 vCPUs, summing to 1.8 min.", "r²SCAN relaxation in a fixed cell, 5 runs (spin-polarised, cell with vacuum): from 27 s (12 atoms, 81 k-points, 5 steps) to 75 s (32 atoms, 36 k-points, 4 steps) on 16 vCPUs (AMD EPYC), summing to 3.6 min.", "r²SCAN single point, 7 runs (spin-polarised): from 21 s (12 atoms, 169 k-points, cell with vacuum) to 84 s (8 atoms, 1,976 k-points) on 16 vCPUs (AMD EPYC), summing to 6.3 min.", "r²SCAN single point, 3 runs (4 atoms, spin-polarised): from 58 s (3,211 k-points) to 2.0 min (3,627 k-points) on 4 vCPUs, summing to 4.2 min.", "Together these used 3.4 vCPU-hours.", "These runs were for 5 cuts of its faces together."]}}